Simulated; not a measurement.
{"formula": "Bi3InS6", "space_group": "R3m", "property": "large polarons", "method": {"name": "r²SCAN+rVV10, by Fröhlich's model and Feynman's solution of it, from the band masses, the Born charges and the vibrations at Γ, with the response to a field in r²SCAN", "program": "dft", "known_error": "In our tests on six simple semiconductors and halides, the electrons' coupling lay within 20% of the value that follows from measurements in five (listed by Devreese, arXiv:cond-mat/0004497) and was half of it in CuCl (whose measured phonon we took from memory), and holes, edges of d or f bands and compounds of Pb, Bi or Po weren't tested."}, "notes": ["Spin–orbit coupling is left out. Where an edge is made of the levels of Bi or In, other than s levels, it can change that carrier's mass severalfold, and the other values change with the mass.", "Masses are in electron masses, at the polar phonons' energy from each band edge, and α is the Fröhlich coupling. The model leaves out short-range forces, which can trap a carrier whatever its α.", "Here k is in the reciprocal vectors of the cell that is given.", "The remaining notes are on the crystal's structure and ground state.", "The ground state's two gaps alone don't show whether spin–orbit coupling has inverted the bands.", "Without spin–orbit coupling, the gap in r²SCAN+rVV10 of a compound of Pb, Bi or Po can be far wider than the real one, as it is in PbTe and Bi₂Te₃.", "With spin–orbit coupling a gap in r²SCAN+rVV10 is usually too narrow, unless the bands are inverted, so it needn't be nearer the real one than the gap without."], "caution": "Some of these results are doubtful; see the notes after them.", "structure": {"cell": {"a": 3.96, "c": 55.661}, "sites": [["Bi", "3a", 0, 0, 0], ["Bi", "3a", 0, 0, 0.1031], ["Bi", "3a", 0, 0, 0.5041], ["In", "3a", 0, 0, 0.6022], ["S", "3a", 0, 0, 0.197], ["S", "3a", 0, 0, 0.2993], ["S", "3a", 0, 0, 0.41], ["S", "3a", 0, 0, 0.6927], ["S", "3a", 0, 0, 0.8034], ["S", "3a", 0, 0, 0.915]], "relaxed_in": "r²SCAN+rVV10", "starting_structure": "a calculated one, made by putting other elements into a structure from the Materials Project or the Crystallography Open Database and relaxing it with the learned potential PET-OMat"}, "values": {"electron_frohlich_coupling": 0.839, "electron_polaron_binding_meV": 24, "electron_polaron_mass_m_e": 0.29, "hole_frohlich_coupling": 1.56, "hole_polaron_binding_meV": 46, "hole_polaron_mass_m_e": 1.4, "mean_longitudinal_polar_phonon_meV": 28}, "ground_state": {"method": "r²SCAN+rVV10", "program": "dft", "energy_above_hull_meV_per_atom": 42, "magnetic_order": "none"}, "notes_on_the_results": {"notes": ["ε∞ is 10.45 and ε₀ is 44.3, and 1/ε∞ − 1/ε₀, as a mean over directions, is 0.0696. The longitudinal polar modes that screen most lie between 21 and 35 meV.", "Electrons, at the zone-boundary point k = (0, 0, 1.5): the conductivity mass is 0.24, and α uses ⟨√m⟩² = 0.30. Summed over the polar modes, α is 0.84, and with a mean phonon of 28 meV the length √(ħ/2mω) is 21.3 Å. The polaron is bound by 23.5 meV, and its mass is 0.29. With the band's anisotropy, the coupling is taken to add to the polaron's mass as α = 1.10 would in a round band. By direction and band, the masses run from about 0.16 to 2.4 or more, so one mass stands for them only roughly.", "Holes, at the zone-boundary point k = (0, 0, 1.5): the conductivity mass is 1.0, and α uses ⟨√m⟩² = 1.0. Summed over the polar modes, α is 1.56, and with a mean phonon of 29 meV the length √(ħ/2mω) is 11.3 Å. The polaron is bound by 45.8 meV, and its mass is 1.4.", "The lowest vibration at Γ, at 17 cm⁻¹, is too near zero to tell whether the crystal would distort.", "With so narrow a calculated gap, ε∞ and a light band's mass can be far off, and the polarons' values with them.", "Spin–orbit coupling more than halves the gap in r²SCAN+rVV10, so these values, which leave it out, may be far off.", "The remaining notes are on the crystal's structure and ground state.", "The crystal's relaxation moved far from the starting structure."]}, "run_times": {"this_property": ["r²SCAN+rVV10 finite-difference Γ-point phonons with their ground state (10 atoms, 121 k-points): 2.0 min on 16 vCPUs (AMD EPYC).", "r²SCAN DFPT permittivity and Born charges with their ground state (10 atoms, 121 k-points, further k-points of its own for the field's response): 49 s on 16 vCPUs (AMD EPYC).", "r²SCAN+rVV10 single point with band energies (10 atoms, 49 k-points, bands at 56 k-points): 11 s on 16 vCPUs (AMD EPYC).", "Together these used 49 vCPU-minutes."]}}